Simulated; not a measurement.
{"formula": "Rb3MgMn2F9", "space_group": "P-3m1", "property": "band gap", "method": {"name": "HSE06, without phonons or spin–orbit coupling", "program": "dft"}, "notes": ["Excitations within a partly filled d shell can absorb light far below this gap.", "The remaining notes are on the crystal's structure and ground state.", "r²SCAN+U can choose the wrong magnetic order, or give one to a crystal that really has none."], "structure": {"cell": {"a": 5.906, "c": 7.241}, "sites": [["Rb", "1a", 0, 0, 0], ["Rb", "2d", "1/3", "2/3", 0.332], ["Mg", "1b", 0, 0, 0.5], ["Mn", "2d", "1/3", "2/3", 0.825], ["F", "3e", 0.5, 0, 0], ["F", "6i", 0.1611, 0.8389, 0.6593]], "relaxed_in": "r²SCAN+U (U = 1.7 eV on Mn)", "starting_structure": "a calculated one from the Alexandria database"}, "values": {"band_gap_eV": 5.91, "gap_type": "indirect, but nearly direct", "valence_top_at": "A", "conduction_bottom_at": "Γ", "least_direct_gap_eV": 5.92, "least_direct_gap_at": "Γ", "sizes_of_the_largest_moments_within_atomic_spheres_μB": {"Mn": 4.28}}, "ground_state": {"method": "r²SCAN+U", "program": "dft", "energy_above_hull_meV_per_atom": 0, "band_gap_eV": 4.87, "magnetic_order": "antiferromagnetic"}, "notes_on_the_results": {"on_the_method": {"known_error": "We have no test on such salts of divalent manganese, and in our tests on ten ionic halides without moments, to which it gave 4 to 6 eV, HSE06 was 1.1 to 2.6 eV narrower than the measured band gap."}}, "run_times": {"this_property": ["HSE06 single point with band energies (15 atoms, 36 k-points, bands at 3 k-points, spin-polarised): 58 s on 16 vCPUs (Intel Xeon)."]}}